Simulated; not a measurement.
{"formula": "InSe", "space_group": "R3m", "property": "point defect", "of": {"defect": "S on Se's site", "site": ["Se", "3a", 0, 0, 0.2832]}, "method": {"name": "HSE06 supercell at one k-point, with the atoms relaxed from where r²SCAN+rVV10 left them after a search in PBEsol, and corrected for its size, with r²SCAN+rVV10's changes of energy in a larger supercell of 128 atoms", "program": "VASP 6.6.1, with our DFT code for the band gap and the permittivities, and pydefect 0.10.1 for the correction", "known_error": "This sort of defect wasn't checked systematically, but donors' levels deeper than 0.1 eV were 0.3 eV from measured ones on average, and anion vacancies' 0.5 eV; those tests had no larger supercell and no relaxation in the hybrid."}, "notes": ["An electron that might trap itself beside it wasn't sought. Only the nearest neighbours are listed, so longer bonds may be left out. An element's sites are numbered in the order in which the structure lists them."], "caution": "The crystal's structure or ground state is in some doubt; see the notes after the results.", "values": {"host_band_gap_eV": 1.15, "stable_charges": [0], "transition_levels": []}, "structure": {"cell": {"a": 4.019, "c": 25.252}, "sites": [["In", "3a", 0, 0, 0], ["In", "3a", 0, 0, 0.1103], ["Se", "3a", 0, 0, 0.2832], ["Se", "3a", 0, 0, 0.4938]], "relaxed_in": "r²SCAN+rVV10", "starting_structure": "a calculated one from the Materials Project"}, "ground_state": {"method": "r²SCAN+rVV10", "program": "our DFT code", "energy_above_hull_meV_per_atom": 0, "magnetic_order": "none"}, "notes_on_the_results": {"notes": ["Charges from +2 to −2 were calculated, in a supercell of 48 atoms whose images lie 11.9 Å apart. There, at one mean-value k-point, away from Γ, VASP relaxed 28 defect structures with PBEsol, and then, with r²SCAN+rVV10, the best at each charge that the defect held. A relaxation stops, often at its first step in the second functional, once it is predicted to gain under 4 meV more in the first or 8 meV in the second, and that gain is counted. One that runs out of steps may have up to 50 meV left. The size correction (after Kumagai and Oba) uses a static permittivity of 7.6 to 10.7 by axis. Each of two sites of Se had its own search through the charges. The numbers here are for the site Se1, on which the defect costs least in r²SCAN+rVV10, to within 0.1 eV, in mid-gap.", "VASP then relaxed the perfect cell and two of the defect's structures in HSE06, on the same lattice but without dispersion forces. The perfect cell's atoms moved by up to 0.03 Å, which gained 0.04 eV, and the defect's structures were given the same moves beforehand. The valence-band top is the perfect cell's highest level, moved by r²SCAN's step from its k-point to the true top, and the gap of 1.1 eV is HSE06's by our DFT code.", "With r²SCAN+rVV10, VASP also relaxed the states that are stable or nearly so in a larger supercell, of 128 atoms whose images lie 16.1 Å apart, and corrected them likewise. That changed their energies by 0.00 eV at 0. HSE06 wasn't run in that cell, and its energies at those charges are given the same changes.", "The defect is neutral at every Fermi level, with no level found in the gap. No positive state was found to be stable in the gap. No negative state was found to be stable in the gap.", "Counting from the valence-band top, the study from r²SCAN+rVV10's energies, in the same gap, has no level in the gap.", "At a charge of 0, it has 3 In at 2.54 Å, where Se had 3 In at 2.63 Å.", "The defect's own relaxation in HSE06 gained 0.00 eV at 0 and 0.01 eV at −2.", "The levels on the other site are only for information, and are from r²SCAN+rVV10's energies in the first supercell, counted from HSE06's valence-band top. On Se2 it costs as much in mid-gap, and has no level in the gap.", "The remaining notes are on the crystal's structure and ground state.", "At its size, the gap in r²SCAN+rVV10 is typically 20 to 40% too narrow, by our tests, and can be under half the real one."]}, "run_times": {"this_property": ["Our DFT code, r²SCAN single point, 2 runs (4 atoms): 4 s (100 k-points) and 9 s (392 k-points) on 4 vCPUs (AMD EPYC).", "Our DFT code, r²SCAN single point with band energies, 3 runs (4 atoms): from 7 s (196 k-points, bands at 4 k-points) to 11 s (242 k-points, bands at 150 k-points) on 4 vCPUs (AMD EPYC), summing to 26 s.", "Our DFT code, HSE06 single point (4 atoms, 196 k-points): 27 s on 16 vCPUs (AMD EPYC).", "Our DFT code, r²SCAN DFPT Γ-point phonons, permittivity and Born charges with their ground state (4 atoms, 242 k-points, further k-points of its own for the field's response): 24 s on 16 vCPUs (AMD EPYC).", "pydefect, finite-size charge corrections, 29 runs: 2 to 3 s each on 4 vCPUs, summing to 71 s.", "Its runs, timed or not, include those on the perfect crystal, and the semilocal search for the defect's structures."]}}